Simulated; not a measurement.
{"formula": "Co5MnO12", "space_group": "C2/m", "property": "magnetic ground state among collinear orders", "method": {"name": "r²SCAN+U+rVV10 (U = 2.3 eV on Co and 1.7 eV on Mn)", "program": "dft", "known_error": "On oxides and halides with a U in our tests, it told rightly whether a magnet has a net moment or is an antiferromagnet in 158 of 184, missed measured ordered moments by 0.3 μB on average, and gave an order to 10 of 11 that really have none. Its competing phases and elements may have used any of our builds. Put on one zero, their energies agreed within 0.13 meV per atom in nine of ten, but about one magnetic run in fifty ended in another state."}, "notes": ["The moments are spins alone, and a site's is that within a sphere whose radius is about 0.4 of its atom's shortest bond.", "A label such as Co1 counts that element's sites, in the structure's order.", "In our tests on oxides, the gap in r²SCAN with a U missed measured ones by 0.5 eV on average, and was about as often too wide as too narrow."], "caution": "Some of these results are doubtful; see the notes after them.", "values": {"magnetic_order": "antiferromagnetic", "kind_of_order_is_decided_in_this_method": true, "net_moment_μB_per_formula_unit": 0.0, "site_moments_μB": {"Co1": [1.04, -1.04], "Co2": [1.04, -1.04], "Co3": [1.01, -1.01], "Mn": [2.62, -2.62]}, "list_of_orders": [{"order": "the ground state's order (spins opposed in none of the Co3–Mn pairs at 2.80 Å, none of the Co1–Co2 pairs at 2.80 Å, none of the Co3–Co3 pairs at 2.80 Å, all at 2.82 Å, all of the Co1–Co2 pairs at 2.82 Å, all of the Co3–Mn pairs at 2.82 Å and all of the Co1–Mn pairs at 4.65 Å)", "energy_meV_per_magnetic_atom": -160}, {"order": "spins opposed in none of the Co3–Mn pairs at 2.80 Å, none of the Co1–Co2 pairs at 2.80 Å, none of the Co3–Co3 pairs at 2.80 Å, all at 2.82 Å, all of the Co1–Co2 pairs at 2.82 Å, all of the Co3–Mn pairs at 2.82 Å and none of the Co1–Mn pairs at 4.65 Å", "energy_meV_per_magnetic_atom": -160}, {"order": "spins opposed in half of the Co3–Mn pairs at 2.80 Å, half of the Co1–Co2 pairs at 2.80 Å, all of the Co3–Co3 pairs at 2.80 Å, all at 2.82 Å, half of the Co1–Co2 pairs at 2.82 Å, half of the Co3–Mn pairs at 2.82 Å and all of the Co1–Mn pairs at 4.65 Å", "energy_meV_per_magnetic_atom": -157}, {"order": "spins opposed in all of the Co3–Mn pairs at 2.80 Å, all of the Co1–Co2 pairs at 2.80 Å, none of the Co3–Co3 pairs at 2.80 Å, all at 2.82 Å, none of the Co1–Co2 pairs at 2.82 Å, none of the Co3–Mn pairs at 2.82 Å and none of the Co1–Mn pairs at 4.65 Å", "energy_meV_per_magnetic_atom": -154}, {"order": "Co opposed to Mn (spins opposed in all of the Co3–Mn pairs at 2.80 Å, none of the Co1–Co2 pairs at 2.80 Å, none of the Co3–Co3 pairs at 2.80 Å, none at 2.82 Å, none of the Co1–Co2 pairs at 2.82 Å, all of the Co3–Mn pairs at 2.82 Å and all of the Co1–Mn pairs at 4.65 Å)", "energy_meV_per_magnetic_atom": -144}, {"order": "parallel spins", "energy_meV_per_magnetic_atom": 0}]}, "structure": {"cell": {"a": 4.902, "b": 8.388, "c": 8.879, "beta": 79.06}, "sites": [["Co", "2a", 0, 0, 0], ["Co", "4g", 0, 0.3333, 0], ["Co", "4h", 0, 0.1667, 0.5], ["Mn", "2d", 0, 0.5, 0.5], ["O", "4i", 0.2022, 0, 0.392], ["O", "4i", 0.3695, 0, 0.8935], ["O", "8j", 0.1306, 0.1666, 0.1062], ["O", "8j", 0.2053, 0.331, 0.392]], "relaxed_in": "r²SCAN+U+rVV10 (U = 2.3 eV on Co and 1.7 eV on Mn)", "starting_structure": "a calculated one from the Materials Project"}, "ground_state": {"method": "r²SCAN+U+rVV10", "program": "dft", "energy_above_hull_meV_per_atom": 183}, "notes_on_the_results": {"notes": ["By their coarse meshes of k-points, the list's energies can be several meV off.", "Spins are parallel out to 2.80 Å, and opposed in all of the Co3–Co3 pairs at 2.82 Å and in all of the Co1–Co2 pairs at 2.82 Å. The spins form alternating (100) layers, 2.4 Å apart.", "This is the lowest state found from 73 collinear starts. The list's distances and energies, per Co or Mn atom, are from rougher runs with fewer k-points, on one structure close to the final one. With the two compared states relaxed and with the full k-points, this state lies 10.8 meV per Co or Mn atom below parallel spins. The list leaves out further states, from −157 up.", "The electrons with a U may settle in several states, and this is the lowest that a search found in this cell. A run that starts from free atoms' orbitals, with high parallel spins, ends instead in a metal. That lies 318 meV per atom above the lowest state that a search of the orbitals finds, with both on a starting guess that a learned potential had relaxed and DFT hadn't."]}}